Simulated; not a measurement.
{"formula": "NiPt2Sn4", "space_group": "C2/m", "property": "Bader charges", "method": {"name": "r²SCAN, with Bader's analysis of the density", "program": "our DFT code", "known_error": "In our tests on over 100 crystals, our DFT code's and VASP's mean charges of an element differed by 0.01 e in the median, and by about 0.3 e at most, in perchlorates, where our DFT code's match a calculation with all the electrons."}, "notes": ["Sites are numbered by element in the order of the structure's list, and are given only where an element's atoms differ by 0.05 e or more.", "A Bader charge is not an oxidation state: in a salt it's usually smaller, and in an alloy it also counts how the atoms share the space.", "Our own script averages the atoms' charges, and gives any maximum of the density on a bond between two like atoms of a non-metal or metalloid to those atoms.", "Electrons between the atoms, as in an electride, count as an atom's unless the density has a maximum there.", "The values leave out spin–orbit coupling."], "caution": "The crystal's structure or ground state is in some doubt; see the notes after the results.", "structure": {"cell": {"a": 12.793, "b": 3.941, "c": 6.615, "beta": 120.25}, "sites": [["Ni", "2a", 0, 0, 0], ["Pt", "4i", 0.2469, 0, 0.2607], ["Sn", "4i", 0.106, 0, 0.4604], ["Sn", "4i", 0.3795, 0, 0.0498]], "relaxed_in": "r²SCAN", "starting_structure": "a calculated one from the Alexandria database"}, "values": {"mean_charges_e": {"Ni": -0.29, "Pt": -1.09, "Sn": 0.62}, "charges_of_unlike_sites_e": {"Sn1": 0.55, "Sn2": 0.69}, "mean_basin_volumes_Å3": {"Ni": 13.9, "Pt": 23.5, "Sn": 20.8}}, "ground_state": {"method": "r²SCAN", "program": "our DFT code", "energy_above_hull_meV_per_atom": 56, "magnetic_order": "none"}, "notes_on_the_results": {"notes": ["The remaining notes are on the crystal's structure and ground state.", "Another structure of this formula, one from Alexandria in space group R-3m, lies 29 meV per atom below the crystal."]}, "run_times": {"this_property": ["Our DFT code, r²SCAN single point with Bader charges (7 atoms, 648 k-points): 11 s on 16 vCPUs (AMD EPYC)."]}}